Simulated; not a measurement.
{"formula": "C10H16N6O4S", "space_group": "P-1", "property": "refractive index and optical absorption", "method": {"name": "r²SCAN+rVV10 by independent particles, moved to HSE06's gap, without excitons, local fields, phonons or spin–orbit coupling", "program": "dft", "known_error": "In our tests on three crystals of molecules or rare-gas atoms the refractive index was 6 to 9% too high, partly because their relaxed cells are denser than the measured ones."}, "notes": ["Local fields, which are strong in a molecule or a molecular ion, would lower the index most along its bonds, and can halve the birefringence, though they hardly changed a carbonate's.", "The onsets rest on HSE06's gap, which is too narrow in such crystals, and leave out excitons, which lower a real edge and so take back much of that error, or reverse it. In our two tests, that gap lay 0.3 and 0.4 eV above the measured edge of absorption.", "Coordinates of k are in the reciprocal axes of the conventional cell.", "The remaining notes are on the crystal's structure and ground state.", "In a crystal of molecules, the gap in r²SCAN+rVV10 was typically 35 to 45% narrower than by G₀W₀ in our tests."], "caution": "The crystal's structure or ground state is in some doubt; see the notes after the results.", "values": {"refractive_index_at_long_wavelengths": 1.73, "electronic_permittivity": 3.0, "refractive_index_at_589_nm": 1.77, "refractive_index_at_589_nm_by_polarisation": {"at 41° from b": 1.62, "at 46° from a": 1.75, "at 47° from c": 1.92}, "birefringence_at_long_wavelengths": 0.261, "birefringence_at_589_nm": 0.291, "abbe_number": 28, "onset_of_direct_absorption_at_1_per_μm_eV": 5.04, "onset_above_band_gap_eV": 0.07, "onset_of_direct_absorption_at_10_per_μm_eV": 5.15, "direct_absorption_at_589_nm_per_μm": 0, "efficiency_of_an_ideal_solar_cell_0.5_μm_thick_by_direct_absorption_percent": 0.0}, "structure": {"cell": {"a": 6.272, "b": 7.152, "c": 15.344, "alpha": 98.71, "beta": 89.93, "gamma": 105.87}, "sites": [["C", "2i", 0.0203, 0.2698, 0.0875], ["C", "2i", 0.0427, 0.2672, 0.4998], ["C", "2i", 0.0197, 0.7906, 0.659], ["C", "2i", 0.0956, 0.4452, 0.8677], ["C", "2i", 0.1232, 0.2654, 0.4151], ["C", "2i", 0.1961, 0.3217, 0.5799], ["C", "2i", 0.187, 0.7863, 0.4911], ["C", "2i", 0.2472, 0.8426, 0.6486], ["C", "2i", 0.2775, 0.6808, 0.9794], ["C", "2i", 0.3319, 0.8405, 0.5645], ["H", "2i", 0.046, 0.2046, 0.2757], ["H", "2i", 0.0795, 0.7843, 0.2239], ["H", "2i", 0.1607, 0.1853, 0.8209], ["H", "2i", 0.1517, 0.432, 0.6283], ["H", "2i", 0.153, 0.0402, 0.0559], ["H", "2i", 0.1691, 0.492, 0.1932], ["H", "2i", 0.1842, 0.1924, 0.6117], ["H", "2i", 0.2519, 0.7846, 0.4255], ["H", "2i", 0.3004, 0.3093, 0.4063], ["H", "2i", 0.2918, 0.2208, 0.1437], ["H", "2i", 0.3685, 0.3794, 0.5633], ["H", "2i", 0.4066, 0.7152, 0.2819], ["H", "2i", 0.4723, 0.8723, 0.0803], ["H", "2i", 0.4599, 0.5072, 0.2738], ["H", "2i", 0.4536, 0.3434, 0.9529], ["H", "2i", 0.5094, 0.8843, 0.557], ["O", "2i", 0.3166, -0.004, 0.8137], ["O", "2i", 0.3673, 0.9566, 0.2816], ["O", "2i", 0.3435, 0.5735, 0.2775], ["O", "2i", 0.4692, 0.7245, 0.7634], ["N", "2i", 0.0616, 0.2744, 0.8145], ["N", "2i", 0.0444, 0.4432, 0.1426], ["N", "2i", 0.1402, 0.7955, 0.975], ["N", "2i", 0.1635, 0.1684, 0.0981], ["N", "2i", 0.2594, 0.5047, 0.9286], ["N", "2i", 0.4431, 0.7422, 0.0397], ["S", "2i", 0.429, 0.9059, 0.7424]], "relaxed_in": "r²SCAN+rVV10", "starting_structure": "a measured one from the Crystallography Open Database"}, "ground_state": {"method": "r²SCAN+rVV10", "program": "dft", "energy_above_hull_meV_per_atom": 116, "magnetic_order": "none"}, "notes_on_the_results": {"notes": ["Every transition is moved up by 0.79 eV, which makes the least direct gap 4.98 eV, as in HSE06. That is also its band gap, to within 0.02 eV.", "The transition across r²SCAN+rVV10's least direct gap, at the zone-boundary point k = (0.5, 0, 0), is forbidden or nearly so: its Kane energy 2|p|²/m is under 0.01 eV. The first transition at that point whose mean Kane energy is 1 eV or more lies 0.19 eV higher.", "Some polarisation reaches 1 per μm at 5.01 eV, and at 5.47 eV all of them do, a spread of 0.47 eV. The first polarisation lies at 35° from c and the last at 43° from a, 81° apart.", "Up to 12 eV, the mean ε₂, smoothed by 0.1 eV, has a peak of 6.5 at 6.1 eV.", "The remaining notes are on the crystal's structure and ground state.", "The crystal's relaxation moved far from the starting structure.", "Its volume ends 6% smaller than in the measured structure from which it began. The calculation leaves out thermal and zero-point expansion."]}, "run_times": {"this_property": ["HSE06 single point with band energies (74 atoms, 12 k-points, bands at 8 k-points): 41 s on 32 vCPUs (AMD EPYC).", "r²SCAN+rVV10 single point with independent-particle optics (74 atoms, 30 k-points, 283 bands, k·p interpolation between the k-points): 75 s on 16 vCPUs (AMD EPYC).", "r²SCAN+rVV10 single point with independent-particle optics (74 atoms, 30 k-points, 1 k-point for the optics, 108 empty bands): 45 s on 16 vCPUs (AMD EPYC).", "Together these used 54 vCPU-minutes."]}}